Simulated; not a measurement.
{"material": "TiAl(101) on Ti-ended Ti₂SC(0001) (211 MAX structure)", "family": "metal films on conducting carbides and nitrides", "design": {"metal": "TiAl(101)", "substrate": "Ti2SC(0001):Ti"}, "interface": "TiAl(101) on Ti-ended Ti₂SC(0001) (211 MAX structure)", "metal_structure": "L1₀", "model": "A clean film on a clean face, at 0 K. It is strained to a common cell with at least six of its atoms to a layer, and never to a smaller one or a multiple of that, even where the two lattices match, so it usually meets the face at many different sites. The work of adhesion is the work to part them, or twice the metal's surface energy if that is less. The contact angle follows from it by the Young–Dupré equation.", "method": "r²SCAN+rVV10 with PAW at 450 eV, in the DFT code. The learned potential PET-MAD searched for the face's reconstruction and the film's placing, and DFT relaxed the lowest that it found, with the ceramic's lower half held and the film's outer layers rigid. There is no dipole correction. Each material's crystal and surface energy, and an insulator's band edges, were calculated once beforehand, and aren't among this design's timed runs.", "check_against_measurements": {"summary": "The work of adhesion was compared with published wetting, mostly read at second hand (Samsonov 1980, Xiao 1996, Nicholas 1998, Frage 2002, and others). Nearly all is of liquid drops, whose works were divided by 0.78, the median ratio of the liquids' measured tensions to the calculated surface energies. Only six pairs on these crystals were scored, too few for a verdict. Changes between Ag, Cu, Co and Ni on TiN were 0.89 J/m² off, against 1.68 for predicting none. The one change of substrate was 2.7 J/m² off, against a single doubtful angle for Co on ZrN, so the least change is supported only for a change of metal. On TiN and TiC, Ag, Cu, Co and Sn came out 0.5 to 1.2 J/m² too high. Pairs that reacted in the laboratory or were disputed were left out, though some are allowed here, such as Co on TiC. The angle was not scored, and the height is unchecked. Those six are all on the rock salt structure. Two that were found later, Cu on Mo₂C and Ag on Ti₂SnC, were missed by 0.1 and 0.2 J/m². The second was calculated to wet fully, so its value is just twice silver's surface energy. The other structures are unchecked, as are films of Sb, Bi and compounds.", "properties": {"work of adhesion": {"bar": "missed, with an error in a change of 1.30 J/m² where at most 0.45 was allowed, on 4 independent changes where 8 were needed", "least_change_taken_as_resolved": "1.5 J/m²"}}}, "warnings": ["This face's ending names its highest atoms, or an ionic crystal's highest cation, which needn't make up its whole outer plane.", "The film is perfectly ordered, and none of its elements is let gather at a face. Its contact angle is only formal."], "work_of_adhesion_J_per_m2": 3.92, "work_to_part_J_per_m2": 3.92, "work_to_part_before_sides_relax_J_per_m2": 4.02, "work_to_part_by_PET_MAD_J_per_m2": 3.57, "given_back_as_sides_relax_J_per_m2": {"film": 0.06, "ceramic": 0.04}, "contact_angle_degrees": 24, "metal_surface_energy_J_per_m2": 2.05, "ceramic_surface_energy_mean_of_both_faces_J_per_m2": 2.76, "first_layer_above_highest_ceramic_atom_angstrom": 2.44, "first_layer_to_nearest_ceramic_atom": {"Al–S": {"least_angstrom": 6.42, "mean_angstrom": 6.44, "film_atoms": 7, "film_atoms_near_the_least": 7, "near_means_within_angstrom": 0.35}, "Al–Ti": {"least_angstrom": 2.75, "mean_angstrom": 2.8, "film_atoms": 7, "film_atoms_near_the_least": 7, "near_means_within_angstrom": 0.35}, "Al–C": {"least_angstrom": 3.48, "mean_angstrom": 3.63, "film_atoms": 7, "film_atoms_near_the_least": 7, "near_means_within_angstrom": 0.35}, "Ti–S": {"least_angstrom": 6.5, "mean_angstrom": 6.53, "film_atoms": 7, "film_atoms_near_the_least": 7, "near_means_within_angstrom": 0.35}, "Ti–Ti": {"least_angstrom": 2.65, "mean_angstrom": 2.76, "film_atoms": 7, "film_atoms_near_the_least": 7, "near_means_within_angstrom": 0.35}, "Ti–C": {"least_angstrom": 3.68, "mean_angstrom": 3.81, "film_atoms": 7, "film_atoms_near_the_least": 7, "near_means_within_angstrom": 0.35}}, "in_the_top_angstrom_of_a_cell_of_the_bare_face": "1 Ti", "area_angstrom2": 97.3, "film_principal_strains": [0.0466, -0.0408], "angle_as_laid_between_film_shortest_in_plane_bond_and_face_shortest_repeat_degrees": 25.3, "k_mesh": [5, 2, 1], "crystals": ["Ti₂SC is indexed in P63/mmc, with a = 3.195 Å, c = 11.201 Å, as DFT relaxed it. It started from the Crystallography Open Database's entry 9008971, which PET-MAD relaxed first.", "TiAl is indexed in P4/mmm, with a = 2.806 Å, c = 4.057 Å, as DFT relaxed it. It started from the Materials Project's entry mp-1953, which PET-MAD relaxed first."], "structure_relaxed_by_PET_MAD": {"cell_angstrom": [[-4.793, 2.767, 0.0], [-6.391, -16.604, 0.0], [0.0, 0.0, 29.876]], "elements": ["S", "S", "S", "S", "S", "S", "S", "S", "S", "S", "S", "Ti", "Ti", "Ti", "Ti", "Ti", "Ti", "Ti", "Ti", "Ti", "Ti", "Ti", "C", "C", "C", "C", "C", "C", "C", "C", "C", "C", "C", "Ti", "Ti", "Ti", "Ti", "Ti", "Ti", "Ti", "Ti", "Ti", "Ti", "Ti", "S", "S", "S", "S", "S", "S", "S", "S", "S", "S", "S", "Ti", "Ti", "Ti", "Ti", "Ti", "Ti", "Ti", "Ti", "Ti", "Ti", "Ti", "C", "C", "C", "C", "C", "C", "C", "C", "C", "C", "C", "Ti", "Ti", "Ti", "Ti", "Ti", "Ti", "Ti", "Ti", "Ti", "Ti", "Ti", "Ti", "Ti", "Ti", "Ti", "Ti", "Ti", "Ti", "Al", "Al", "Al", "Al", "Al", "Al", "Al", "Ti", "Ti", "Ti", "Ti", "Ti", "Ti", "Ti", "Al", "Al", "Al", "Al", "Al", "Al", "Al", "Ti", "Ti", "Ti", "Ti", "Ti", "Ti", "Ti", "Al", "Al", "Al", "Al", "Al", "Al", "Al", "Ti", "Ti", "Ti", "Ti", "Ti", "Ti", "Ti", "Al", "Al", "Al", "Al", "Al", "Al", "Al"], "positions_angstrom": [[-9.587, -12.914, 5.5], [-7.989, -10.147, 5.5], [-6.391, -12.914, 5.5], [-6.391, -7.38, 5.5], [-4.794, -10.147, 5.5], [-4.794, -4.612, 5.5], [-3.196, -7.38, 5.5], [-3.196, -1.845, 5.5], [-6.391, -1.845, 5.5], [-1.598, 0.922, 5.5], [-4.794, 0.922, 5.5], [-6.392, -14.759, 7.004], [-4.794, -11.992, 7.004], [-7.99, -11.992, 7.004], [-7.99, -6.457, 7.004], [-6.392, -9.224, 7.004], [-6.392, -3.69, 7.004], [-4.794, -6.457, 7.004], [-4.794, -0.922, 7.004], [-3.196, -3.69, 7.004], [-3.196, 1.845, 7.004], [-1.599, -0.922, 7.004], [-7.989, -13.836, 8.258], [-6.391, -11.069, 8.258], [-9.587, -11.069, 8.258], [-4.794, -8.302, 8.258], [-7.989, -8.302, 8.258], [-3.196, -5.534, 8.258], [-6.391, -5.534, 8.258], [-1.598, -2.767, 8.258], [-4.794, -2.767, 8.258], [-0.0, 0.0, 8.258], [-3.196, 0.0, 8.258], [-9.586, -12.914, 9.351], [-7.989, -10.147, 9.351], [-6.391, -12.914, 9.351], [-6.391, -7.38, 9.351], [-4.793, -10.147, 9.351], [-4.793, -4.612, 9.351], [-3.195, -7.38, 9.351], [-3.195, -1.845, 9.351], [-6.391, -1.845, 9.351], [-1.598, 0.922, 9.351], [-4.793, 0.922, 9.351], [-6.398, -14.758, 11.057], [-4.79, -11.995, 11.06], [-7.991, -11.991, 11.06], [-7.984, -6.462, 11.059], [-6.39, -9.23, 11.06], [-6.39, -3.694, 11.057], [-4.786, -6.464, 11.057], [-4.8, -0.919, 11.05], [-3.198, -3.689, 11.053], [-3.2, 1.848, 11.057], [-1.604, -0.917, 11.056], [-9.607, -12.909, 12.754], [-7.986, -10.154, 12.761], [-6.382, -12.909, 12.758], [-6.376, -7.386, 12.757], [-4.794, -10.15, 12.754], [-4.786, -4.614, 12.742], [-3.18, -7.393, 12.756], [-3.212, -1.836, 12.744], [-6.402, -1.848, 12.749], [-1.616, 0.924, 12.758], [-4.797, 0.939, 12.746], [-8.009, -13.815, 13.876], [-6.372, -11.087, 13.893], [-9.606, -11.079, 13.899], [-4.793, -8.319, 13.892], [-7.976, -8.289, 13.888], [-3.173, -5.53, 13.89], [-6.365, -5.557, 13.886], [-1.629, -2.748, 13.863], [-4.803, -2.769, 13.872], [-4.799, 2.762, 13.886], [-3.22, 0.001, 13.895], [-6.466, -14.768, 14.984], [-4.734, -12.003, 15.01], [-7.994, -11.973, 14.975], [-7.986, -6.44, 14.993], [-6.409, -9.252, 14.999], [-6.359, -3.726, 14.993], [-4.727, -6.468, 14.967], [-4.862, -0.909, 14.943], [-3.223, -3.661, 14.997], [-3.188, 1.85, 15.019], [-1.602, -0.91, 14.982], [-4.422, -0.809, 17.57], [-4.37, 1.945, 17.528], [-4.772, -3.566, 17.497], [-5.185, -6.308, 17.57], [-5.209, -9.11, 17.524], [-5.603, -11.872, 17.566], [-10.361, -11.894, 17.556], [-1.891, 0.604, 17.334], [-8.052, -13.385, 17.344], [-2.101, -2.302, 17.352], [-7.152, -2.208, 17.34], [-7.528, -4.914, 17.357], [-7.664, -7.804, 17.368], [-7.912, -10.437, 17.328], [-1.15, -0.911, 19.725], [-7.29, -14.743, 19.742], [-6.139, -0.917, 19.744], [-6.396, -3.67, 19.731], [-6.654, -6.43, 19.747], [-6.867, -9.2, 19.74], [-7.108, -11.969, 19.736], [-3.527, 0.492, 19.78], [-9.696, -13.37, 19.771], [-3.75, -2.306, 19.767], [-3.997, -5.055, 19.747], [-4.252, -7.806, 19.765], [-9.264, -7.818, 19.762], [-9.488, -10.571, 19.779], [-2.767, -0.982, 22.068], [-8.93, -14.818, 22.068], [-2.995, -3.749, 22.068], [-3.223, -6.516, 22.068], [-8.245, -6.516, 22.068], [-8.473, -9.284, 22.068], [-8.701, -12.051, 22.068], [-5.163, 0.402, 22.068], [-11.326, -13.435, 22.068], [-5.392, -2.365, 22.068], [-5.62, -5.133, 22.068], [-5.848, -7.9, 22.068], [-6.076, -10.667, 22.068], [-6.305, -13.435, 22.068], [-4.392, -0.982, 24.376], [-4.164, 1.786, 24.376], [-4.62, -3.749, 24.376], [-4.848, -6.516, 24.376], [-5.077, -9.284, 24.376], [-5.305, -12.051, 24.376], [-10.326, -12.051, 24.376], [-1.767, 0.402, 24.376], [-7.93, -13.435, 24.376], [-1.995, -2.365, 24.376], [-7.017, -2.365, 24.376], [-7.245, -5.133, 24.376], [-7.473, -7.9, 24.376], [-7.701, -10.667, 24.376]]}, "structure_relaxed_by_DFT": {"cell_angstrom": [[-4.793, 2.767, 0.0], [-6.391, -16.604, 0.0], [0.0, 0.0, 29.876]], "elements": ["S", "S", "S", "S", "S", "S", "S", "S", "S", "S", "S", "Ti", "Ti", "Ti", "Ti", "Ti", "Ti", "Ti", "Ti", "Ti", "Ti", "Ti", "C", "C", "C", "C", "C", "C", "C", "C", "C", "C", "C", "Ti", "Ti", "Ti", "Ti", "Ti", "Ti", "Ti", "Ti", "Ti", "Ti", "Ti", "S", "S", "S", "S", "S", "S", "S", "S", "S", "S", "S", "Ti", "Ti", "Ti", "Ti", "Ti", "Ti", "Ti", "Ti", "Ti", "Ti", "Ti", "C", "C", "C", "C", "C", "C", "C", "C", "C", "C", "C", "Ti", "Ti", "Ti", "Ti", "Ti", "Ti", "Ti", "Ti", "Ti", "Ti", "Ti", "Ti", "Ti", "Ti", "Ti", "Ti", "Ti", "Ti", "Al", "Al", "Al", "Al", "Al", "Al", "Al", "Ti", "Ti", "Ti", "Ti", "Ti", "Ti", "Ti", "Al", "Al", "Al", "Al", "Al", "Al", "Al", "Ti", "Ti", "Ti", "Ti", "Ti", "Ti", "Ti", "Al", "Al", "Al", "Al", "Al", "Al", "Al", "Ti", "Ti", "Ti", "Ti", "Ti", "Ti", "Ti", "Al", "Al", "Al", "Al", "Al", "Al", "Al"], "positions_angstrom": [[-9.587, -12.914, 5.5], [-7.989, -10.147, 5.5], [-6.391, -12.914, 5.5], [-6.391, -7.38, 5.5], [-4.794, -10.147, 5.5], [-4.794, -4.612, 5.5], [-3.196, -7.38, 5.5], [-3.196, -1.845, 5.5], [-6.391, -1.845, 5.5], [-1.598, 0.922, 5.5], [-4.794, 0.922, 5.5], [-6.392, -14.759, 7.004], [-4.794, -11.992, 7.004], [-7.99, -11.992, 7.004], [-7.99, -6.457, 7.004], [-6.392, -9.224, 7.004], [-6.392, -3.69, 7.004], [-4.794, -6.457, 7.004], [-4.794, -0.922, 7.004], [-3.196, -3.69, 7.004], [-3.196, 1.845, 7.004], [-1.599, -0.922, 7.004], [-7.989, -13.836, 8.258], [-6.391, -11.069, 8.258], [-9.587, -11.069, 8.258], [-4.794, -8.302, 8.258], [-7.989, -8.302, 8.258], [-3.196, -5.534, 8.258], [-6.391, -5.534, 8.258], [-1.598, -2.767, 8.258], [-4.794, -2.767, 8.258], [-0.0, 0.0, 8.258], [-3.196, 0.0, 8.258], [-9.586, -12.914, 9.351], [-7.989, -10.147, 9.351], [-6.391, -12.914, 9.351], [-6.391, -7.38, 9.351], [-4.793, -10.147, 9.351], [-4.793, -4.612, 9.351], [-3.195, -7.38, 9.351], [-3.195, -1.845, 9.351], [-6.391, -1.845, 9.351], [-1.598, 0.922, 9.351], [-4.793, 0.922, 9.351], [-6.394, -14.764, 11.049], [-4.789, -12.0, 11.054], [-7.989, -11.996, 11.051], [-7.987, -6.465, 11.048], [-6.392, -9.233, 11.055], [-6.39, -3.696, 11.051], [-4.788, -6.467, 11.044], [-4.794, -0.928, 11.04], [-3.193, -3.697, 11.048], [-3.194, 1.84, 11.053], [-1.597, -0.925, 11.049], [-9.593, -12.922, 12.742], [-7.986, -10.157, 12.74], [-6.384, -12.929, 12.742], [-6.386, -7.393, 12.736], [-4.791, -10.164, 12.741], [-4.787, -4.632, 12.726], [-3.184, -7.394, 12.732], [-3.193, -1.856, 12.728], [-6.395, -1.858, 12.732], [-1.602, 0.914, 12.738], [-4.79, 0.906, 12.727], [-7.999, -13.827, 13.877], [-6.373, -11.101, 13.859], [-9.599, -11.094, 13.871], [-4.798, -8.325, 13.86], [-7.977, -8.297, 13.879], [-3.181, -5.55, 13.864], [-6.378, -5.554, 13.85], [-1.608, -2.771, 13.862], [-4.796, -2.796, 13.849], [-4.789, 2.736, 13.858], [-3.194, -0.024, 13.855], [-6.445, -14.799, 14.942], [-4.742, -12.021, 14.967], [-7.985, -11.983, 14.943], [-7.989, -6.441, 14.95], [-6.405, -9.268, 14.946], [-6.368, -3.728, 14.95], [-4.761, -6.478, 14.925], [-4.813, -0.948, 14.902], [-3.211, -3.696, 14.953], [-3.185, 1.817, 14.963], [-1.58, -0.94, 14.944], [-4.503, -0.726, 17.53], [-4.377, 2.021, 17.488], [-4.781, -3.508, 17.461], [-5.126, -6.256, 17.54], [-5.192, -9.056, 17.478], [-5.6, -11.814, 17.525], [-10.365, -11.818, 17.513], [-1.919, 0.626, 17.285], [-8.07, -13.352, 17.328], [-2.179, -2.249, 17.345], [-7.17, -2.177, 17.326], [-7.493, -4.908, 17.318], [-7.637, -7.762, 17.341], [-7.912, -10.403, 17.277], [-1.187, -0.88, 19.7], [-7.314, -14.717, 19.71], [-6.17, -0.884, 19.721], [-6.422, -3.648, 19.71], [-6.665, -6.408, 19.719], [-6.877, -9.179, 19.709], [-7.137, -11.944, 19.708], [-3.555, 0.528, 19.738], [-9.715, -13.336, 19.727], [-3.775, -2.264, 19.72], [-4.01, -5.014, 19.721], [-4.257, -7.776, 19.726], [-9.27, -7.789, 19.721], [-9.505, -10.536, 19.742], [-2.761, -0.979, 22.022], [-8.924, -14.816, 22.022], [-2.99, -3.747, 22.022], [-3.218, -6.514, 22.022], [-8.239, -6.514, 22.022], [-8.467, -9.281, 22.022], [-8.696, -12.049, 22.022], [-5.158, 0.404, 22.022], [-11.32, -13.432, 22.022], [-5.386, -2.363, 22.022], [-5.614, -5.13, 22.022], [-5.842, -7.898, 22.022], [-6.071, -10.665, 22.022], [-6.299, -13.432, 22.022], [-4.386, -0.979, 24.329], [-4.158, 1.788, 24.329], [-4.614, -3.747, 24.329], [-4.843, -6.514, 24.329], [-5.071, -9.281, 24.329], [-5.299, -12.049, 24.329], [-10.321, -12.049, 24.329], [-1.761, 0.404, 24.329], [-7.924, -13.432, 24.329], [-1.99, -2.363, 24.329], [-7.011, -2.363, 24.329], [-7.239, -5.13, 24.329], [-7.468, -7.898, 24.329], [-7.696, -10.665, 24.329]]}, "run_times": ["search of a film's placings with PET-MAD (144 atoms): 79 s on 16 vCPUs (AMD EPYC).", "r²SCAN+rVV10 relaxation of a slab, 5 runs (56 to 144 atoms): 88 to 319 s each on 16 vCPUs (AMD EPYC, Intel Xeon)."]}